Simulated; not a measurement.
{"material": "amorphous W₄₀Mo₃₁Al₂₉", "family": "amorphous metals", "design": {"base": "Mo", "second": "Al", "second_percent": 29, "third": "W", "third_percent": 40, "fourth": null, "fourth_percent": 0}, "nominal_atomic_percent": {"Al": 29.0, "Mo": 31.0, "W": 40.0}, "method": "One cell of this glass, which learned potentials quenched from the melt and DFT then relaxed. One cell's values scatter about the glass's. So fast a quench leaves more disorder than a real glass has, and the composition may really crystallise or unmix. VASP then calculated the cells in r²SCAN at one k-point, without spin. A cell counts as relaxed if no force is over 0.15 eV/Å. For the moduli, our DFT code relaxed the atoms of this cell further, to a tolerance of 0.01 eV/Å, in r²SCAN at one k-point, at VASP's volume and with spin treated as in VASP. No atom moved by more than 0.02 Å. Our DFT code then relaxed the atoms again under each of six strains, at ±1%. A cell gives no moduli if an atom then moves by over 0.15 Å. One k-point is coarse for a metal, so a finer mesh could move the moduli either way. The moduli are Voigt's averages, an upper bound. Neighbours are counted within the mean of their solid-angle shells, and their means are over the atoms. The mean bond length averages each kind of bond's median. The formation energy is from the elements' crystals and molecules, whose runs had their own cutoff and k-meshes, with no correction.", "check_against_measurements": {"summary": "Against measurements on amorphous metals, this method's mean error, and its root-mean-square error in a change, were: density 3% high and 9% (31 cases); Young's modulus 9% low and 17% (58 cases, and 2 with no value). Over amorphous materials of all sorts, they were 1% high and 2% for 50 bond lengths, and 1% high and 13% for 53 coordination numbers. No formation energy or thermal conductivity was compared. Magnetisations were compared almost only for alloys rich in Fe, Co and Ni. The spins start parallel, so a dilute alloy can keep a moment here and really be no ferromagnet, as Co₄₅Y₅₅ did, with 0.12 T. Moduli for which DFT relaxed the atoms under strain, as here, weren't compared with measurements. In those that were, a learned potential proposed how the atoms shift, which relaxes them less fully, and so gives stiffer values. So this record's method is probably further below measured moduli, on average, than that comparison shows.", "properties": {"density": {"bar": "missed, with an error in a change of 9%, against a bar of 5.5% and 80% for predicting no change", "least_change_taken_as_resolved": "10%"}, "Young's modulus": {"bar": "unchecked", "least_change_taken_as_resolved": "22%"}}}, "atoms_in_the_cell": {"Al": 30, "Mo": 32, "W": 41}, "density_g_per_cm3": 11.555, "youngs_modulus_gpa": 159.485, "mean_coordination": 12.544, "mean_bond_length_angstrom": 2.832, "formation_energy_ev_per_atom": 0.182, "bulk_modulus_gpa": 206.56, "shear_modulus_gpa": 58.15, "failures": [], "structure_from_the_learned_potential": {"cubic_cell_side_angstrom": 11.797, "positions_angstrom": {"Al": [[2.258, 1.228, 7.452], [4.411, 3.246, 3.217], [3.622, 5.024, 10.746], [9.656, 7.475, 2.347], [1.212, 3.555, 3.83], [4.618, 2.453, 9.883], [1.892, 2.6, 11.238], [11.434, 11.375, 7.839], [10.089, 3.737, 11.082], [10.31, 2.373, 6.932], [4.595, 9.265, 7.927], [9.86, 9.443, 6.558], [5.975, 3.868, 5.528], [2.939, 6.848, 2.09], [6.024, 11.236, 6.924], [8.228, 9.438, 0.04], [7.056, 11.399, 1.69], [3.348, 9.648, 10.482], [6.896, 7.93, 10.349], [2.754, 3.901, 8.493], [6.646, 6.327, 6.556], [6.292, 5.443, 10.847], [8.144, 3.371, 8.384], [8.624, 4.571, 5.844], [10.762, 8.574, 0.042], [4.488, 0.532, 2.162], [7.965, 4.607, 1.307], [1.945, 5.837, 5.099], [10.35, 10.914, 10.466], [11.278, 6.841, 9.759]], "Mo": [[7.363, 8.717, 7.596], [11.663, 3.373, 1.52], [4.279, 2.776, 0.613], [0.625, 10.163, 5.335], [5.556, 8.447, 5.384], [5.632, 4.21, 8.209], [8.488, 0.419, 3.555], [7.687, 3.262, 3.659], [4.908, 1.849, 7.167], [3.971, 5.832, 6.974], [2.663, 8.016, 6.549], [7.355, 3.05, 10.955], [0.544, 9.367, 9.943], [1.224, 0.261, 9.909], [7.777, 1.66, 6.219], [10.064, 9.705, 3.886], [3.252, 1.324, 4.615], [3.475, 10.818, 5.88], [8.266, 0.532, 11.253], [0.949, 4.882, 10.53], [11.247, 5.991, 0.63], [0.37, 2.711, 9.042], [9.341, 2.121, 1.641], [5.155, 10.432, 3.805], [2.231, 4.521, 1.363], [5.594, 9.662, 0.55], [5.942, 1.095, 4.521], [0.809, 0.971, 5.136], [5.106, 6.914, 8.86], [11.128, 5.15, 5.443], [9.843, 10.839, 1.475], [5.122, 7.922, 2.706]], "W": [[10.473, 4.577, 8.42], [7.07, 7.156, 1.168], [0.921, 5.809, 7.584], [10.252, 2.604, 4.288], [6.466, 10.388, 9.616], [4.452, 5.858, 4.18], [0.564, 6.146, 2.869], [3.408, 3.602, 5.836], [2.095, 10.237, 8.051], [1.574, 7.624, 11.74], [8.941, 6.473, 11.305], [0.811, 10.624, 0.565], [4.171, 11.735, 8.879], [5.1, 5.198, 1.494], [4.43, 7.363, 11.66], [11.438, 0.319, 2.882], [3.026, 0.218, 0.016], [8.638, 11.284, 8.09], [2.25, 11.084, 3.175], [11.717, 7.667, 5.106], [5.596, 0.473, 11.345], [8.051, 5.949, 8.896], [9.422, 8.729, 9.244], [0.399, 8.843, 2.486], [10.077, 0.117, 5.552], [1.979, 1.671, 2.027], [6.808, 1.209, 8.93], [7.776, 10.386, 5.292], [9.807, 1.525, 9.436], [7.067, 5.984, 3.714], [3.171, 9.418, 1.44], [0.185, 8.422, 7.654], [7.558, 9.081, 2.979], [9.84, 6.871, 7.274], [11.263, 1.234, 11.795], [8.639, 7.546, 5.035], [2.739, 8.56, 4.092], [0.904, 3.316, 6.45], [9.906, 4.917, 3.248], [2.432, 7.337, 9.233], [6.61, 2.195, 1.568]]}}, "structure_relaxed_by_dft": {"cubic_cell_side_angstrom": 11.794, "positions_angstrom": {"Al": [[2.272, 1.134, 7.469], [4.392, 3.243, 3.236], [3.764, 4.843, 10.697], [9.707, 7.452, 2.457], [1.226, 3.398, 3.793], [4.593, 2.408, 9.813], [1.932, 2.516, 11.17], [11.524, 11.409, 7.766], [9.961, 3.971, 10.93], [10.355, 2.145, 6.933], [4.709, 9.261, 7.841], [9.973, 9.448, 6.555], [6.055, 3.929, 5.695], [2.892, 6.73, 2.232], [6.056, 11.243, 6.857], [8.152, 9.491, 0.06], [6.94, 11.441, 1.663], [3.678, 9.449, 10.415], [6.783, 8.009, 10.41], [2.741, 3.904, 8.438], [6.758, 6.359, 6.613], [6.36, 5.508, 10.851], [8.122, 3.47, 8.377], [8.685, 4.557, 5.817], [10.721, 8.668, 0.24], [4.386, 0.401, 2.154], [7.855, 4.677, 1.204], [2.016, 5.815, 5.021], [10.39, 10.93, 10.458], [11.214, 6.75, 9.747]], "Mo": [[7.491, 8.759, 7.583], [11.604, 3.438, 1.41], [4.225, 2.596, 0.588], [0.777, 9.995, 5.508], [5.675, 8.502, 5.4], [5.593, 4.297, 8.304], [8.39, 0.625, 3.465], [7.508, 3.371, 3.613], [4.897, 1.836, 7.116], [4.013, 5.851, 7.002], [2.658, 7.956, 6.63], [7.196, 3.011, 10.889], [0.675, 9.36, 10.205], [1.109, 0.238, 9.931], [7.786, 1.72, 6.175], [10.345, 9.866, 3.689], [3.158, 1.342, 4.565], [3.498, 10.802, 5.883], [8.201, 0.435, 11.163], [0.998, 4.841, 10.484], [11.194, 6.031, 0.611], [0.361, 2.678, 9.003], [9.218, 2.387, 1.486], [5.276, 10.477, 3.864], [2.269, 4.405, 1.307], [5.494, 9.648, 0.688], [5.831, 1.176, 4.669], [0.771, 0.849, 5.141], [5.124, 6.924, 8.898], [11.202, 5.091, 5.296], [9.599, 11.175, 1.359], [5.119, 7.903, 2.733]], "W": [[10.536, 4.499, 8.2], [7.037, 7.226, 1.216], [0.89, 5.791, 7.503], [10.142, 2.63, 4.301], [6.603, 10.438, 9.574], [4.568, 5.858, 4.239], [0.462, 5.878, 2.809], [3.454, 3.595, 5.827], [2.15, 10.177, 8.219], [1.548, 7.527, 0.035], [8.922, 6.743, 11.334], [0.392, 10.815, 0.936], [4.256, 11.688, 8.858], [5.077, 5.142, 1.503], [4.374, 7.195, 11.756], [11.319, 0.844, 2.757], [2.818, 11.727, 0.068], [8.732, 11.389, 7.989], [2.045, 11.012, 3.232], [11.671, 7.617, 5.146], [5.401, 0.392, 11.293], [8.154, 6.066, 8.963], [9.443, 8.739, 9.342], [0.665, 8.455, 2.619], [10.165, 0.019, 5.413], [1.974, 1.629, 1.986], [6.808, 1.245, 8.874], [7.901, 10.471, 5.234], [9.778, 1.586, 9.477], [7.152, 6.065, 3.717], [3.077, 9.356, 1.452], [0.226, 8.428, 7.809], [7.699, 9.196, 2.953], [9.893, 6.866, 7.226], [11.255, 1.345, 11.697], [8.673, 7.7, 5.04], [2.897, 8.581, 4.158], [0.945, 3.221, 6.389], [9.738, 4.884, 3.16], [2.352, 7.097, 9.354], [6.55, 2.218, 1.522]]}}, "run_times": ["tight r²SCAN relaxation in our DFT code, 6 runs (97 to 103 atoms): 30 to 110 s each on 16 vCPUs (AMD EPYC, Intel Xeon).", "r²SCAN relaxations in our DFT code at a strain of each sign, 13 runs (97 to 103 atoms): 62 to 197 s each on 16 vCPUs (AMD EPYC, Intel Xeon)."]}